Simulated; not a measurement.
{"formula": "La2Hf2O7", "space_group": "Fd-3m", "property": "relaxed structure and ground state", "method": {"name": "HSEsol", "program": "dft", "in_general": "The crystal is relaxed with density functional theory in a plane-wave PAW code, using HSEsol, a hybrid of PBEsol with a quarter of exact exchange at short range, with spin. DFT starts from a learned potential's guess (PET-MAD or PET-OMat) where that lies near the starting structure, and from the starting structure too where the guess goes far. A few collinear magnetic orders are tried wherever a moment survives, and the relaxation keeps the starting symmetry unless such an order lowers it. All this is at 0 K, for perfectly ordered crystals, without zero-point energy, spin–orbit coupling, a Hubbard U or long-range dispersion forces. Here r²SCAN relaxes each crystal first and searches its magnetic orders. HSEsol then relaxes it again on a coarser k-mesh, and its energy is corrected to the usual mesh by the change that r²SCAN shows between the two. In HSE06, where we tested it, that leaves an error of about 2 meV per atom in an insulator, and up to 20 in a metal. Where both functionals give a crystal no moments and a gap of over 0.15 eV, and r²SCAN shows that the coarser mesh displaces its structure, that is corrected in the same way.", "caveats": ["HSEsol keeps HSE06's screening length, which HSE06's authors chose partly by its agreement with 13 solids' measured band gaps, and this crystal may have been among them."]}, "structure": {"origin_choice": 2, "cell": {"a": 10.682}, "sites": [["La", "16c", 0, 0, 0], ["Hf", "16d", 0.5, 0.5, 0.5], ["O", "8a", 0.125, 0.125, 0.125], ["O", "48f", 0.4191, 0.125, 0.125]], "relaxed_in": "HSEsol", "starting_structure": "a calculated one from the Materials Project", "before_relaxation": {"space_group": "Fd-3m", "origin_choice": 2, "cell": {"a": 10.739}, "sites": [["La", "16c", 0, 0, 0], ["Hf", "16d", 0.5, 0.5, 0.5], ["O", "8a", 0.125, 0.125, 0.125], ["O", "48f", 0.4205, 0.125, 0.125]]}}, "values": {"volume_Å3_per_atom": 13.85, "density_g_per_cm3": 8.14, "formation_energy_eV_per_atom": -3.766, "band_gap_eV": 5.86, "least_direct_gap_eV": 5.86, "magnetic_order": "none"}, "notes_on_the_results": {"notes": ["Relaxed La₂Hf₂O₇: space group Fd-3m, 22 atoms in the primitive cell, 13.85 Å³ per atom, 8.14 g/cm³", "Neighbours: La has 8 O (2 at 2.31 and 6 at 2.61 Å, the nearest two 180° apart). Hf has 6 O at 2.08 Å [HfO₆ octahedron, angles 83 to 97°]. O1 has 4 La at 2.31 Å. O2 has 2 Hf at 2.08 Å (131° apart) and 2 La at 2.61 Å. The shortest La–La distance is 3.78 Å, La–Hf 3.78 Å and Hf–Hf 3.78 Å.", "Formation energy: −3.766 eV per atom, from double hcp La (space group P6_3/mmc), hcp Hf (space group P6_3/mmc) and O₂ molecules.", "Magnetism: no moments.", "r²SCAN had relaxed the crystal to 14.21 Å³ per atom.", "Band gap (HSEsol): 5.86 eV, direct, at Γ. On this structure r²SCAN's gap is 4.83 eV, from Γ to a point near k = (0.89, 0, 0), and its least direct gap is 4.93 eV. Here k is in the reciprocal axes of the conventional cell."]}, "run_times": {"this_calculation": ["The learned potential PET-MAD, first guess at the structure, which DFT may not use (22 atoms): 8 s on 4 vCPUs (AMD EPYC).", "r²SCAN single point, 4 runs (22 atoms): from 8 s (2×2×2 k-mesh) to 32 s (5×5×5 k-mesh) on 4 vCPUs, summing to 68 s.", "r²SCAN relaxation (22 atoms, 3×3×3 k-mesh, 5 steps): 10 s on 4 vCPUs (Intel Xeon Platinum 8488C).", "HSEsol relaxation (22 atoms, 2×2×2 k-mesh, 5 steps): 1.8 min on 16 vCPUs (Intel Xeon).", "r²SCAN single point with band energies, 3 runs (22 atoms, 3×3×3 k-mesh): from 7 s (bands at 5 k-points) to 16 s (bands at 21 k-points) on 4 vCPUs (Intel Xeon), summing to 31 s.", "HSEsol single point with band energies (22 atoms, 16 k-points, bands at 1 k-point): 1.8 min on 16 vCPUs (Intel Xeon).", "Together these used 65 vCPU-minutes."]}}